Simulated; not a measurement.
{"material": "amorphous Ga₀.₆Ta₀.₄O₁.₉ on Si", "family": "amorphous insulators on silicon, germanium and other cubic channels", "design": {"channel": "Si", "host": "Ga", "guest": "Ta", "share": 0.4, "nitrogen": 0}, "what": "one periodic stack of amorphous Ga₀.₆Ta₀.₄O₁.₉ and Si(001), with two interfaces", "formula": "Ga24Ta16O92Si88", "method": "A stack is periodic, with two abrupt interfaces on Si(001), and has no native oxide, interlayer, hydrogen or fixed charge. The insulator has just enough extra anions to take the electrons of the faces' cut bonds. The insulator was melted and quenched between the faces by the learned potential PET-MAD, with every mass set to 25 u, under restraints that keep the channel whole, its back bonds free of anions, the anions apart and the film unpolarised. Then r²SCAN relaxed it for up to about eight steps at one k-point, with the channel's inner planes held, and lined up the two sides by the potentials at their atoms. The insulator's edges are medians over 6 cells of the glass alone, which PET-MAD quenched and r²SCAN relaxed. They are from PBE0 with 1/ε∞ of exact exchange, in one snapshot of PET-MAD's zero-point and 300 K vibrations. The channel's edges are HSE06's at r²SCAN's lattice, with the valence edge raised as spin–orbit coupling raises r²SCAN's. The code is our DFT code, but for the channel's lattice and spin–orbit shift and the glass's ε∞, which are VASP's.", "check_against_measurements": {"summary": "This method failed its check, against internal photoemission from one group on 12 channels and photoemission from seven groups on silicon. Between channels, a change in the insulator's conduction edge over the channel's valence edge was 0.68 eV off (root mean square), where 0.5 was allowed and predicting no change gives 0.70. A change of insulator was 0.69 eV off for electrons, against 0.64, and 0.87 for holes, against 0.92. Without silica, both were about twice as far off as predicting no change. Against internal photoemission, the conduction edges of insulators other than silica lay 0.5 eV too low on silicon, on average, and 0.5 eV too high on germanium. Barriers for holes were 0.7 eV too high on average, and Al₂O₃'s and HfO₂'s on silicon 0.9 to 2.3 eV too high. Nine of the alloy channels weren't compared, SiGe among them. The channel's gap, which the barrier for electrons subtracts, is unchecked, as are the density, the permittivity and the bonds.", "properties": {}}, "caveats": ["The potential feels no long-range field, and it sets where the ions near the interface end up, and so the interface's dipole. Melting eight pairs again in r²SCAN moved their mean barriers by up to 0.7 eV, and the standard errors leave that out.", "A stack has a gap if r²SCAN gives it over 0.3 eV at its one k-point. The others are averaged in, and the mean is unsound if they are the majority.", "By our own rule, a cell is partly crystallised if its cations' strongest Bragg peak is over half a perfect crystal's. Glassy ones have 0.15 to 0.4 of it, and some lie between.", "The hybrid's gaps of these glasses can miss those of real films by about 2 eV either way. Silica's is 9.9 eV against a measured 8.9 (Afanas'ev and Stesmans, 2000)."], "this_stack": {"electron_barrier_ev": 0.855, "hole_barrier_ev": 3.918, "r2scan_gap_at_one_k_point_ev": 0.971}, "mean_of_all_stacks": {"electron_barrier_ev": 0.571, "hole_barrier_ev": 4.204, "percent_with_a_gap": 50.0}, "partly_crystallised": false, "strongest_bragg_peak_of_the_cations": 0.236, "mean_atom_of_the_channel_faces": {"bonds_to_insulator_anions": 2.0, "bonds_to_insulator_cations": 0.0, "bonds_along_the_face": 0.0, "share_with_under_four_bonds": 0.0}, "largest_force_left_ev_angstrom": 0.057, "quench_ps": 14.7, "structure_from_learned_potential": {"lattice_angstrom": [[10.88, 0.0, 0.0], [0.0, 10.88, 0.0], [0.0, 0.0, 31.832]], "sites_fractional": [["Si", 0.0208, 0.0245, 0.4247], ["Si", 0.2287, 0.2289, 0.4267], ["Si", 0.9721, 0.4846, 0.4303], ["Si", 0.2588, 0.7716, 0.4329], ["Si", 0.4651, 0.9792, 0.429], ["Si", 0.7613, 0.2822, 0.4311], ["Si", 0.5131, 0.5179, 0.4265], ["Si", 0.7236, 0.7201, 0.4264], ["Si", 0.1191, 0.3774, 0.3874], ["Si", 0.3687, 0.1212, 0.3837], ["Si", 0.1236, 0.8741, 0.385], ["Si", 0.3653, 0.6279, 0.388], ["Si", 0.6207, 0.3764, 0.3842], ["Si", 0.8663, 0.1296, 0.3878], ["Si", 0.6169, 0.8731, 0.3877], ["Si", 0.87, 0.621, 0.3839], ["Si", 0.9963, 0.2511, 0.3432], ["Si", 0.2472, 0.9967, 0.3408], ["Si", 0.9981, 0.7481, 0.3428], ["Si", 0.2464, 0.4996, 0.3439], ["Si", 0.4978, 0.2466, 0.3426], ["Si", 0.7451, 0.9988, 0.3444], ["Si", 0.4957, 0.7479, 0.3431], ["Si", 0.7483, 0.4973, 0.3408], ["Si", 0.125, 0.125, 0.2991], ["Si", 0.375, 0.375, 0.2991], ["Si", 0.125, 0.625, 0.2991], ["Si", 0.375, 0.875, 0.2991], ["Si", 0.625, 0.125, 0.2991], ["Si", 0.875, 0.375, 0.2991], ["Si", 0.625, 0.625, 0.2991], ["Si", 0.875, 0.875, 0.2991], ["Si", 0.0, 0.0, 0.2563], ["Si", 0.25, 0.25, 0.2563], ["Si", 0.0, 0.5, 0.2563], ["Si", 0.25, 0.75, 0.2563], ["Si", 0.5, 0.0, 0.2563], ["Si", 0.75, 0.25, 0.2563], ["Si", 0.5, 0.5, 0.2563], ["Si", 0.75, 0.75, 0.2563], ["Si", 0.125, 0.375, 0.2136], ["Si", 0.375, 0.125, 0.2136], ["Si", 0.125, 0.875, 0.2136], ["Si", 0.375, 0.625, 0.2136], ["Si", 0.625, 0.375, 0.2136], ["Si", 0.875, 0.125, 0.2136], ["Si", 0.625, 0.875, 0.2136], ["Si", 0.875, 0.625, 0.2136], ["Si", 0.0, 0.25, 0.1709], ["Si", 0.25, 0.0, 0.1709], ["Si", 0.0, 0.75, 0.1709], ["Si", 0.25, 0.5, 0.1709], ["Si", 0.5, 0.25, 0.1709], ["Si", 0.75, 0.0, 0.1709], ["Si", 0.5, 0.75, 0.1709], ["Si", 0.75, 0.5, 0.1709], ["Si", 0.125, 0.125, 0.1282], ["Si", 0.375, 0.375, 0.1282], ["Si", 0.125, 0.625, 0.1282], ["Si", 0.375, 0.875, 0.1282], ["Si", 0.625, 0.125, 0.1282], ["Si", 0.875, 0.375, 0.1282], ["Si", 0.625, 0.625, 0.1282], ["Si", 0.875, 0.875, 0.1282], ["Si", 0.0004, 0.9948, 0.084], ["Si", 0.2497, 0.2526, 0.0862], ["Si", 0.0003, 0.4967, 0.0865], ["Si", 0.2521, 0.7495, 0.0841], ["Si", 0.4973, 0.0011, 0.0857], ["Si", 0.7538, 0.2481, 0.0849], ["Si", 0.5027, 0.496, 0.0851], ["Si", 0.7527, 0.7514, 0.0862], ["Si", 0.1218, 0.3711, 0.0433], ["Si", 0.3774, 0.1337, 0.0437], ["Si", 0.1269, 0.8718, 0.0394], ["Si", 0.3754, 0.6174, 0.0424], ["Si", 0.6328, 0.3752, 0.0419], ["Si", 0.872, 0.1169, 0.0415], ["Si", 0.6256, 0.8765, 0.0447], ["Si", 0.8798, 0.6248, 0.0451], ["Si", 0.0172, 0.2241, 0.0016], ["Si", 0.2329, 0.029, 0.0029], ["Si", 0.025, 0.7156, 0.9997], ["Si", 0.233, 0.506, 0.0002], ["Si", 0.5219, 0.238, 0.9998], ["Si", 0.7202, 0.0178, 0.9991], ["Si", 0.5274, 0.7254, 0.0054], ["Si", 0.7392, 0.5229, 0.0012], ["O", 0.8461, 0.6592, 0.8778], ["O", 0.6175, 0.1255, 0.9893], ["Ga", 0.903, 0.5972, 0.927], ["O", 0.5709, 0.116, 0.739], ["Ga", 0.6045, 0.4035, 0.5063], ["Ga", 0.6502, 0.3477, 0.8372], ["O", 0.9575, 0.734, 0.955], ["O", 0.7524, 0.9608, 0.9536], ["O", 0.6982, 0.4742, 0.7981], ["O", 0.9458, 0.8197, 0.5412], ["Ga", 0.1132, 0.5103, 0.8649], ["Ta", 0.9872, 0.8814, 0.6886], ["O", 0.4531, 0.5639, 0.7083], ["Ga", 0.6989, 0.0363, 0.9059], ["Ta", 0.9071, 0.3021, 0.9016], ["O", 0.5862, 0.9201, 0.7921], ["Ga", 0.1974, 0.1557, 0.6002], ["O", 0.6176, 0.1927, 0.8144], ["O", 0.3587, 0.0288, 0.7519], ["Ga", 0.1553, 0.7071, 0.6184], ["O", 0.0348, 0.2346, 0.8704], ["O", 0.0228, 0.5449, 0.473], ["Ta", 0.921, 0.4918, 0.6073], ["O", 0.9462, 0.2712, 0.7524], ["Ta", 0.1706, 0.8353, 0.8531], ["O", 0.004, 0.4697, 0.9082], ["O", 0.8248, 0.8363, 0.69], ["O", 0.5093, 0.0535, 0.4702], ["O", 0.3488, 0.0765, 0.6083], ["Ga", 0.3344, 0.3526, 0.5147], ["Ga", 0.0289, 0.5697, 0.6962], ["O", 0.3155, 0.2042, 0.9003], ["O", 0.8313, 0.9989, 0.5965], ["O", 0.6099, 0.6628, 0.6479], ["O", 0.9637, 0.0615, 0.6694], ["O", 0.2817, 0.4386, 0.9585], ["O", 0.7827, 0.7239, 0.8072], ["Ta", 0.5574, 0.528, 0.7542], ["Ga", 0.6624, 0.3402, 0.6505], ["O", 0.2154, 0.0146, 0.8677], ["O", 0.1988, 0.7165, 0.4754], ["O", 0.6964, 0.6242, 0.7301], ["Ga", 0.6182, 0.7631, 0.8106], ["O", 0.6728, 0.5309, 0.5329], ["Ga", 0.7973, 0.4824, 0.7179], ["O", 0.7482, 0.195, 0.6482], ["O", 0.3477, 0.2645, 0.7229], ["O", 0.0634, 0.9752, 0.7344], ["O", 0.1254, 0.1252, 0.9886], ["O", 0.7882, 0.758, 0.4693], ["O", 0.998, 0.5014, 0.8219], ["O", 0.8011, 0.4902, 0.9563], ["O", 0.4907, 0.5571, 0.5946], ["O", 0.6403, 0.7878, 0.572], ["O", 0.8666, 0.3819, 0.4442], ["Ta", 0.4568, 0.1901, 0.5847], ["Ta", 0.3862, 0.3803, 0.9106], ["Ga", 0.6758, 0.7543, 0.692], ["O", 0.3577, 0.1783, 0.8181], ["O", 0.518, 0.3678, 0.8736], ["O", 0.5861, 0.0845, 0.5609], ["Ta", 0.4343, 0.6029, 0.6484], ["O", 0.0529, 0.0812, 0.5868], ["Ga", 0.2054, 0.9839, 0.7673], ["O", 0.7976, 0.3985, 0.8647], ["O", 0.1231, 0.1271, 0.4369], ["O", 0.3384, 0.8413, 0.8878], ["O", 0.3343, 0.4529, 0.6496], ["O", 0.0058, 0.8676, 0.8551], ["O", 0.8895, 0.4972, 0.67], ["Ga", 0.9719, 0.1137, 0.7656], ["O", 0.053, 0.8481, 0.6309], ["O", 0.9344, 0.5302, 0.7466], ["Ta", 0.3552, 0.036, 0.9049], ["O", 0.1669, 0.3384, 0.7988], ["O", 0.0732, 0.5688, 0.6367], ["O", 0.8322, 0.6428, 0.599], ["O", 0.4942, 0.3033, 0.5353], ["O", 0.2867, 0.2664, 0.4707], ["Ga", 0.9922, 0.9211, 0.581], ["O", 0.5876, 0.7466, 0.8688], ["Ta", 0.2502, 0.3491, 0.6851], ["O", 0.0114, 0.5177, 0.5573], ["Ta", 0.1969, 0.223, 0.8389], ["O", 0.4781, 0.45, 0.4711], ["O", 0.1408, 0.4467, 0.7164], ["O", 0.1717, 0.6688, 0.8679], ["Ta", 0.4587, 0.7258, 0.9042], ["O", 0.2541, 0.4961, 0.5222], ["O", 0.9455, 0.3093, 0.6104], ["Ga", 0.6952, 0.9419, 0.5666], ["O", 0.1729, 0.2379, 0.6508], ["O", 0.3066, 0.9925, 0.959], ["O", 0.1197, 0.1026, 0.7988], ["O", 0.5075, 0.6519, 0.7899], ["O", 0.2406, 0.3957, 0.8716], ["O", 0.0614, 0.7347, 0.7047], ["Ta", 0.6627, 0.6171, 0.5844], ["O", 0.7824, 0.1833, 0.902], ["Ga", 0.6327, 0.1076, 0.5012], ["Ta", 0.1282, 0.6056, 0.5188], ["O", 0.6576, 0.3955, 0.7059], ["O", 0.7301, 0.444, 0.6106], ["O", 0.5149, 0.276, 0.6296], ["O", 0.5405, 0.8429, 0.7018], ["O", 0.8441, 0.0211, 0.7796], ["O", 0.2146, 0.8402, 0.7978], ["O", 0.3647, 0.8751, 0.4444], ["O", 0.4765, 0.2982, 0.9559], ["O", 0.5247, 0.0302, 0.9012], ["Ga", 0.7032, 0.0448, 0.8065], ["O", 0.2923, 0.2582, 0.5651], ["O", 0.7459, 0.9878, 0.5131], ["O", 0.975, 0.974, 0.4688], ["O", 0.4167, 0.5647, 0.9069], ["O", 0.486, 0.7802, 0.959], ["O", 0.6907, 0.2609, 0.48], ["Ga", 0.0284, 0.4046, 0.772], ["O", 0.1351, 0.6163, 0.9899], ["O", 0.62, 0.6173, 0.4394], ["O", 0.4893, 0.3778, 0.7765], ["O", 0.7475, 0.9541, 0.858], ["O", 0.3088, 0.7144, 0.6431], ["O", 0.9566, 0.2729, 0.9585], ["Ga", 0.8692, 0.8775, 0.4951], ["Ta", 0.4557, 0.2069, 0.7688], ["Ga", 0.8313, 0.5539, 0.8283], ["O", 0.169, 0.7161, 0.5625], ["Ga", 0.8477, 0.8156, 0.8518], ["O", 0.6295, 0.6232, 0.9917], ["Ta", 0.895, 0.1472, 0.6257], ["Ga", 0.5102, 0.9548, 0.7398]]}, "structure_after_r2scan": {"lattice_angstrom": [[10.88, 0.0, 0.0], [0.0, 10.88, 0.0], [0.0, 0.0, 31.832]], "sites_fractional": [["Si", 0.0283, 0.029, 0.4238], ["Si", 0.2347, 0.2337, 0.4244], ["Si", 0.9782, 0.4883, 0.4274], ["Si", 0.2656, 0.7773, 0.4296], ["Si", 0.4703, 0.9834, 0.426], ["Si", 0.7684, 0.2874, 0.4283], ["Si", 0.5187, 0.522, 0.4249], ["Si", 0.7286, 0.724, 0.424], ["Si", 0.1229, 0.3797, 0.386], ["Si", 0.3718, 0.1244, 0.3822], ["Si", 0.1264, 0.8778, 0.3839], ["Si", 0.3685, 0.6295, 0.3872], ["Si", 0.6234, 0.3787, 0.3832], ["Si", 0.8699, 0.1303, 0.3877], ["Si", 0.6207, 0.876, 0.3865], ["Si", 0.8739, 0.6245, 0.3826], ["Si", 0.9986, 0.2525, 0.3427], ["Si", 0.2496, 0.9989, 0.3399], ["Si", 0.0011, 0.751, 0.3418], ["Si", 0.2491, 0.5015, 0.3428], ["Si", 0.5004, 0.2488, 0.3416], ["Si", 0.7481, 0.0009, 0.3436], ["Si", 0.4984, 0.7496, 0.3425], ["Si", 0.7511, 0.4996, 0.3401], ["Si", 0.125, 0.125, 0.2991], ["Si", 0.375, 0.375, 0.2991], ["Si", 0.125, 0.625, 0.2991], ["Si", 0.375, 0.875, 0.2991], ["Si", 0.625, 0.125, 0.2991], ["Si", 0.875, 0.375, 0.2991], ["Si", 0.625, 0.625, 0.2991], ["Si", 0.875, 0.875, 0.2991], ["Si", 0.0, 0.0, 0.2563], ["Si", 0.25, 0.25, 0.2563], ["Si", 0.0, 0.5, 0.2563], ["Si", 0.25, 0.75, 0.2563], ["Si", 0.5, 0.0, 0.2563], ["Si", 0.75, 0.25, 0.2563], ["Si", 0.5, 0.5, 0.2563], ["Si", 0.75, 0.75, 0.2563], ["Si", 0.125, 0.375, 0.2136], ["Si", 0.375, 0.125, 0.2136], ["Si", 0.125, 0.875, 0.2136], ["Si", 0.375, 0.625, 0.2136], ["Si", 0.625, 0.375, 0.2136], ["Si", 0.875, 0.125, 0.2136], ["Si", 0.625, 0.875, 0.2136], ["Si", 0.875, 0.625, 0.2136], ["Si", 0.0, 0.25, 0.1709], ["Si", 0.25, 0.0, 0.1709], ["Si", 0.0, 0.75, 0.1709], ["Si", 0.25, 0.5, 0.1709], ["Si", 0.5, 0.25, 0.1709], ["Si", 0.75, 0.0, 0.1709], ["Si", 0.5, 0.75, 0.1709], ["Si", 0.75, 0.5, 0.1709], ["Si", 0.125, 0.125, 0.1282], ["Si", 0.375, 0.375, 0.1282], ["Si", 0.125, 0.625, 0.1282], ["Si", 0.375, 0.875, 0.1282], ["Si", 0.625, 0.125, 0.1282], ["Si", 0.875, 0.375, 0.1282], ["Si", 0.625, 0.625, 0.1282], ["Si", 0.875, 0.875, 0.1282], ["Si", 0.0001, 0.9953, 0.0841], ["Si", 0.2498, 0.2526, 0.0861], ["Si", 0.9999, 0.497, 0.0866], ["Si", 0.2526, 0.7492, 0.084], ["Si", 0.4978, 0.0008, 0.0855], ["Si", 0.7529, 0.2482, 0.0849], ["Si", 0.5022, 0.4966, 0.085], ["Si", 0.7525, 0.7517, 0.086], ["Si", 0.1209, 0.3717, 0.0432], ["Si", 0.378, 0.134, 0.0433], ["Si", 0.1272, 0.8724, 0.0394], ["Si", 0.3757, 0.6177, 0.0416], ["Si", 0.6313, 0.375, 0.0416], ["Si", 0.871, 0.1174, 0.0414], ["Si", 0.6257, 0.8767, 0.0437], ["Si", 0.8796, 0.6247, 0.045], ["Si", 0.0167, 0.2245, 0.0021], ["Si", 0.2312, 0.0316, 0.0036], ["Si", 0.0257, 0.7163, 0.0003], ["Si", 0.231, 0.5068, 0.0004], ["Si", 0.5215, 0.2376, 0.9993], ["Si", 0.7199, 0.0191, 0.9985], ["Si", 0.5295, 0.7241, 0.0048], ["Si", 0.7391, 0.5218, 0.0015], ["O", 0.8367, 0.665, 0.8809], ["O", 0.6184, 0.1275, 0.9865], ["Ga", 0.8999, 0.6006, 0.9293], ["O", 0.5709, 0.1149, 0.7384], ["Ga", 0.6202, 0.4107, 0.5041], ["Ga", 0.6462, 0.3513, 0.8381], ["O", 0.9568, 0.7376, 0.9556], ["O", 0.753, 0.9632, 0.9526], ["O", 0.6995, 0.477, 0.7983], ["O", 0.9455, 0.826, 0.54], ["Ga", 0.1086, 0.5143, 0.8654], ["Ta", 0.9971, 0.8859, 0.6857], ["O", 0.4711, 0.5615, 0.7034], ["Ga", 0.6933, 0.0429, 0.9069], ["Ta", 0.9025, 0.3078, 0.9031], ["O", 0.584, 0.9223, 0.7919], ["Ga", 0.2128, 0.1619, 0.5946], ["O", 0.6152, 0.1974, 0.8137], ["O", 0.3577, 0.0283, 0.7517], ["Ga", 0.1675, 0.7147, 0.6143], ["O", 0.0287, 0.2428, 0.8696], ["O", 0.034, 0.5477, 0.4698], ["Ta", 0.9358, 0.4967, 0.6045], ["O", 0.9405, 0.2767, 0.7529], ["Ta", 0.1645, 0.8406, 0.8529], ["O", 0.0001, 0.4746, 0.9083], ["O", 0.8349, 0.8409, 0.6859], ["O", 0.5174, 0.0601, 0.4666], ["O", 0.3635, 0.0835, 0.6044], ["Ga", 0.3522, 0.3613, 0.5105], ["Ga", 0.0498, 0.5716, 0.6931], ["O", 0.3096, 0.2077, 0.8982], ["O", 0.8447, 0.0122, 0.5918], ["O", 0.6231, 0.6714, 0.645], ["O", 0.982, 0.0626, 0.6649], ["O", 0.2772, 0.4372, 0.9583], ["O", 0.7792, 0.7274, 0.8094], ["Ta", 0.571, 0.5283, 0.7507], ["Ga", 0.6795, 0.3442, 0.6486], ["O", 0.2146, 0.0215, 0.8652], ["O", 0.2071, 0.7212, 0.4724], ["O", 0.7126, 0.6258, 0.7275], ["Ga", 0.614, 0.7654, 0.8102], ["O", 0.6906, 0.5372, 0.5307], ["Ga", 0.8162, 0.4879, 0.715], ["O", 0.7702, 0.2024, 0.6466], ["O", 0.3583, 0.2635, 0.7193], ["O", 0.0613, 0.9796, 0.7337], ["O", 0.1246, 0.1269, 0.9877], ["O", 0.7969, 0.7605, 0.4666], ["O", 0.9868, 0.5061, 0.8235], ["O", 0.802, 0.4859, 0.9565], ["O", 0.5058, 0.5663, 0.5905], ["O", 0.6568, 0.7946, 0.5684], ["O", 0.8721, 0.3876, 0.4422], ["Ta", 0.4737, 0.1966, 0.5817], ["Ta", 0.3813, 0.3808, 0.9111], ["Ga", 0.6863, 0.7584, 0.6907], ["O", 0.3515, 0.1888, 0.8151], ["O", 0.5102, 0.3711, 0.8722], ["O", 0.599, 0.0894, 0.557], ["Ta", 0.4476, 0.6085, 0.6443], ["O", 0.0686, 0.0862, 0.582], ["Ga", 0.2027, 0.9898, 0.7674], ["O", 0.7887, 0.4061, 0.8669], ["O", 0.1285, 0.1338, 0.4359], ["O", 0.3287, 0.8449, 0.8892], ["O", 0.3521, 0.4565, 0.6434], ["O", 0.9996, 0.8719, 0.8561], ["O", 0.9094, 0.4975, 0.6675], ["Ga", 0.9675, 0.1179, 0.7656], ["O", 0.0655, 0.8541, 0.6276], ["O", 0.9551, 0.5342, 0.7436], ["Ta", 0.3507, 0.0382, 0.9046], ["O", 0.1613, 0.347, 0.7991], ["O", 0.0875, 0.5752, 0.6325], ["O", 0.8467, 0.6483, 0.5972], ["O", 0.5105, 0.3118, 0.5337], ["O", 0.2987, 0.2745, 0.4672], ["Ga", 0.0064, 0.9269, 0.5774], ["O", 0.5726, 0.7457, 0.8667], ["Ta", 0.2689, 0.3519, 0.6795], ["O", 0.0207, 0.5239, 0.5539], ["Ta", 0.1931, 0.2294, 0.8394], ["O", 0.4881, 0.4556, 0.4707], ["O", 0.1619, 0.4498, 0.7091], ["O", 0.1674, 0.6723, 0.8655], ["Ta", 0.449, 0.7261, 0.9044], ["O", 0.2652, 0.5012, 0.5195], ["O", 0.9594, 0.3146, 0.6042], ["Ga", 0.7108, 0.9489, 0.5623], ["O", 0.1866, 0.2441, 0.6451], ["O", 0.3034, 0.998, 0.9586], ["O", 0.1159, 0.1106, 0.7977], ["O", 0.5142, 0.6555, 0.7836], ["O", 0.2352, 0.399, 0.8712], ["O", 0.0736, 0.7392, 0.7005], ["Ta", 0.6783, 0.6254, 0.5819], ["O", 0.7775, 0.1889, 0.9007], ["Ga", 0.6418, 0.1118, 0.4972], ["Ta", 0.1395, 0.6097, 0.515], ["O", 0.6765, 0.3993, 0.7042], ["O", 0.7441, 0.4503, 0.6087], ["O", 0.5335, 0.2792, 0.6275], ["O", 0.549, 0.8433, 0.7018], ["O", 0.839, 0.0266, 0.7792], ["O", 0.2071, 0.8453, 0.7976], ["O", 0.3707, 0.88, 0.4423], ["O", 0.4747, 0.2979, 0.955], ["O", 0.5198, 0.0353, 0.8998], ["Ga", 0.6991, 0.0475, 0.8071], ["O", 0.3092, 0.2634, 0.5604], ["O", 0.7558, 0.9929, 0.5082], ["O", 0.9925, 0.9733, 0.4685], ["O", 0.4063, 0.5654, 0.9067], ["O", 0.4873, 0.7799, 0.9581], ["O", 0.7003, 0.2658, 0.4776], ["Ga", 0.0196, 0.4076, 0.7755], ["O", 0.1347, 0.6172, 0.9879], ["O", 0.6247, 0.6219, 0.4377], ["O", 0.4962, 0.3804, 0.772], ["O", 0.7415, 0.9589, 0.8586], ["O", 0.3212, 0.7193, 0.6389], ["O", 0.9556, 0.2716, 0.9583], ["Ga", 0.8786, 0.8802, 0.4916], ["Ta", 0.4572, 0.2103, 0.7674], ["Ga", 0.8225, 0.5588, 0.8323], ["O", 0.176, 0.7248, 0.5584], ["Ga", 0.8412, 0.8199, 0.8546], ["O", 0.6317, 0.6231, 0.9895], ["Ta", 0.9133, 0.1532, 0.622], ["Ga", 0.5095, 0.955, 0.7393]]}, "definitions": "The barrier for holes is the channel's valence edge less the insulator's, and that for electrons is the insulator's conduction edge less the channel's. By our own rule, the glass's valence edge passes over one filled level for every 20 anions, which in oxides usually puts it 0.2 to 0.7 eV under the highest, and with nitrogen can put it further. Its conduction edge passes over up to as many empty levels that are spread over fewer than ten atoms.", "run_times": ["r²SCAN and HSE06 on the channel's crystal in our DFT code (8 atoms): 26 s on 16 vCPUs (Intel Xeon).", "melt, quench and vibrations of the glass with PET-MAD, 6 runs (110 atoms): 1,133 to 1,298 s each on 4 vCPUs (Intel Xeon).", "r²SCAN relaxation of the glass in our DFT code, 6 runs (110 atoms): 248 to 396 s each on 16 vCPUs (AMD EPYC, Intel Xeon).", "levels of the glass in our DFT code, once with HSE06 and twice with dielectric-dependent PBE0, 6 runs (110 atoms): 344 to 570 s each on 16 vCPUs (AMD EPYC).", "melt and quench of the insulator on the channel with PET-MAD, 10 runs (220 atoms): 1,293 to 3,387 s each on 16 vCPUs (AMD EPYC).", "r²SCAN relaxation of the stack in our DFT code, 10 runs (220 atoms): 102 to 489 s each on 16 vCPUs (AMD EPYC, Intel Xeon)."]}